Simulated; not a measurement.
{"material": "amorphous As₂₉Se₃₈Te₃₃", "nominal_atomic_percent": {"As": 29.0, "Se": 38.0, "Te": 33.0}, "how_its_cells_were_made": "A learned potential (a NEP) cooled 6 melts of about 100 atoms (starting temperature 1200 K) at 0.7 K/ps, under 0.3 GPa, and another, PET-MAD, annealed them. VASP, in r²SCAN+rVV10 without spin, then relaxed each glass's atoms and volume at 0 K. The melts were cooled under a load, which was chosen to bring six trial glasses near their measured densities. So fast a quench leaves more disorder than a real glass has, and the composition may really crystallise or unmix.", "cell": "Number 2 of 6. One cell's values scatter about the glass's.", "atoms_in_the_cell": {"As": 30, "Se": 39, "Te": 34}, "structure": {"method": "A learned potential's quench, last relaxed in r²SCAN+rVV10 by our DFT code.", "cubic_cell_side_angstrom": 14.94, "positions_angstrom": {"As": [[10.31, 2.91, 7.22], [1.2, 13.2, 8.65], [14.33, 3.51, 8.42], [11.55, 3.55, 11.51], [3.02, 12.96, 1.31], [0.13, 7.76, 6.75], [3.25, 6.05, 12.13], [1.26, 4.77, 3.5], [11.71, 0.85, 1.35], [7.49, 4.25, 7.09], [8.22, 13.83, 6.07], [4.52, 5.9, 8.31], [10.69, 12.7, 3.45], [10.29, 1.88, 12.91], [14.08, 11.94, 7.99], [13.49, 8.68, 9.55], [4.94, 12.0, 7.72], [13.03, 3.1, 4.0], [3.73, 14.8, 6.34], [8.44, 0.94, 1.2], [2.75, 2.68, 12.13], [6.1, 9.89, 12.56], [4.99, 10.07, 1.46], [1.14, 8.79, 1.35], [13.4, 13.0, 14.36], [12.18, 6.29, 3.03], [7.72, 7.97, 6.82], [10.44, 12.36, 9.02], [14.22, 9.59, 13.48], [9.51, 4.29, 10.4]], "Se": [[14.18, 13.96, 12.22], [2.69, 3.39, 2.17], [11.22, 14.04, 14.71], [12.21, 5.12, 5.15], [0.32, 3.01, 4.95], [10.71, 13.54, 11.08], [6.68, 6.08, 5.78], [1.72, 1.63, 10.17], [6.05, 11.2, 10.53], [9.57, 11.92, 5.48], [1.78, 1.41, 13.96], [12.72, 2.29, 7.11], [2.89, 5.17, 9.9], [0.68, 10.98, 14.84], [13.14, 5.43, 9.36], [14.1, 1.02, 1.48], [4.55, 14.28, 8.55], [7.5, 14.14, 2.58], [9.36, 2.1, 9.29], [3.09, 10.86, 2.69], [9.95, 5.71, 2.16], [1.39, 4.56, 12.7], [2.15, 8.19, 11.98], [12.21, 10.99, 13.68], [0.8, 7.9, 9.07], [8.45, 13.64, 8.44], [0.19, 8.41, 3.65], [7.48, 2.81, 2.34], [13.39, 4.46, 1.98], [1.33, 14.33, 6.55], [14.13, 7.83, 0.24], [4.54, 12.66, 5.46], [6.33, 4.57, 9.18], [4.18, 14.69, 2.52], [14.37, 2.09, 10.37], [13.74, 11.01, 10.18], [5.01, 12.24, 0.14], [12.92, 8.85, 7.21], [11.36, 2.83, 14.85]], "Te": [[13.1, 13.72, 4.82], [12.25, 5.49, 13.18], [6.59, 0.92, 14.27], [6.7, 13.29, 11.92], [9.95, 8.54, 14.59], [5.15, 8.34, 9.11], [10.77, 5.73, 8.56], [2.54, 10.87, 8.44], [2.15, 1.09, 3.43], [14.07, 10.91, 4.27], [3.52, 9.93, 13.35], [9.43, 3.67, 3.75], [5.71, 9.39, 5.83], [8.34, 6.26, 14.23], [9.86, 0.93, 5.42], [12.33, 13.94, 8.12], [6.56, 7.58, 11.4], [5.93, 2.56, 5.78], [4.84, 6.99, 2.38], [14.51, 13.55, 2.46], [9.13, 12.21, 12.55], [5.74, 6.93, 14.57], [3.48, 3.31, 6.73], [8.38, 8.1, 2.8], [11.77, 10.49, 2.66], [6.92, 10.63, 3.43], [7.85, 2.95, 12.89], [9.76, 8.36, 5.14], [2.85, 5.67, 5.44], [1.64, 14.01, 13.04], [1.76, 9.7, 5.84], [2.52, 6.29, 1.08], [11.26, 7.88, 12.21], [8.62, 12.13, 1.44]]}}, "density": {"method": "The volume that VASP's r²SCAN+rVV10 gave after the learned potential's quench.", "known_error": "It was about 4% under the measured density in 32 chalcogenide glasses and films.", "g_per_cm3": 4.81}, "thermal_conductivity": {"method": "Calculated by the harmonic theory of Allen and Feldman, in r²SCAN+rVV10 without spin, by our plane-wave PAW DFT code. That relaxed the cell's atoms again at its volume, to 0.003 eV/Å, and found its force constants by perturbation theory, at 300 eV and Γ. They were interpolated to 4×4×4 wavevectors, with the long-ranged forces of the Born charges. A mode's diffusivity sums its couplings to the others by the heat flux, and we gave that sum's delta function a Gaussian's standard deviation of 0.31 meV, which is four spacings of the lower half of the modes. The modes have Bose–Einstein statistics, and the structure is frozen at every temperature. Anharmonicity, the long free paths of sound waves, any electrons' heat and a film's interfaces are left out.", "known_error": "It usually reads low, and it failed its check on changes. For about 35 chalcogenide glasses and films at room temperature, it gave a median of about 0.75 of the measured value, and 0.6 to 1.15 for eight in ten. Most bulk selenides read about 0.7, as did Ge₂Sb₂Te₅, the best-measured film, while one laboratory's films and two Te-rich glasses mostly read high. It followed the changes among bulk Ge–Ga–Se glasses, but among like tellurides it did worse than assuming none. Other temperatures are unchecked, and many such glasses soften or crystallise below 600 K.", "at_300_k_w_per_m_k": 0.13, "along_x_y_and_z_at_300_k_w_per_m_k": [0.125, 0.144, 0.121], "by_temperature_w_per_m_k": {"100 K": 0.121, "150 K": 0.126, "200 K": 0.128, "250 K": 0.129, "300 K": 0.13, "400 K": 0.13, "500 K": 0.131, "600 K": 0.131}}, "dielectric_response": {"method": "Perturbation theory in r²SCAN+rVV10 by our DFT code, on one shifted k-point, with the ions' part from the harmonic modes at Γ. One soft mode can dominate that part in a cell.", "known_error": "These weren't checked against measurements, and defect levels in a quenched cell's gap can inflate them. In 99 chalcogenide cells the electronic constant was a median 6% above that of a method in VASP, and the static one 9%. In this cell, the program warned that the k-points may be too few for this response.", "electronic_dielectric_constant": 12.2, "static_dielectric_constant": 31.0, "mean_born_charges_e": {"As": 1.84, "Se": -1.28, "Te": -0.15}}, "run_times": ["r²SCAN+rVV10 relaxation, perturbation theory with a field and Allen–Feldman sums in our DFT code (103 atoms): 3,752 s on 16 vCPUs (AMD EPYC)."]}